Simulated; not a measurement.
{"material": "Pt₃Pb on 6H-SiC(0001)", "family": "contacts to silicon carbide", "design": {"semiconductor": "6H-SiC", "face": "(0001)", "contact": "Pt3Pb"}, "name": "Pt₃Pb on 6H-SiC(0001)", "semiconductor": "6H-SiC", "semiconductor_face": "(0001)", "contact": "Pt3Pb", "contact_structure": "relaxed from COD 1523554", "contact_space_group": "Pm-3m", "spin": "none, so any magnetic order is left out", "terminating_element": null, "segregated_element": null, "method": "Periodic cells of alternating semiconductor and contact, each with two interfaces and its own orientation of the contact, which takes the strain. The learned potential PET-MAD chose each cell's endings and arrangement. Our DFT code then relaxed all but the semiconductor's middle in r²SCAN (PAW, 480 eV). A barrier joins r²SCAN's Fermi level to the bulk's HSE06 band edges through the electrostatic potential in that middle, with spin–orbit coupling in the valence edge. It is the named face's, and the interface energy is the mean of that face's and the opposite one's. The interface energy is against the bulk semiconductor and the strained contact, whose strain energy is the learned potential's, at the chemical potentials given, which are in the middle of any range that is left free, and against the pure element for any added atoms. That with no reservoir has each cell at the potentials that favour it least, of those that the two crystals allow. A relaxation has settled once its forces are under 0.12 eV/Å and the next step promises under 0.03 eV, or once they are under 0.35 eV/Å and two steps have gained under 0.03 eV.", "check_against_measurements": {"summary": "This method failed its comparison with measurements on such contacts. Against 8 published barriers of cleanly laid or reacted contacts on bare 6H-SiC, it was 0.39 eV off (root mean square), and 0.18 eV too high on average. Seven more, on oxygen-covered 3C-SiC, were 0.71 eV too low. Over all 15, the difference between two contacts was 0.51 eV off, which is worse than the 0.41 eV of predicting none, and had the right sign in only 12 of 23 pairs that differ by 0.2 eV or more. Most compounds, and interface energies, are unchecked. The calculated gaps are 0.11 to 0.14 eV under the measured ones in Hara's thesis (Kyoto University). So these values are this method's, and aren't known to be a real contact's.", "properties": {}}, "notes": ["on this polar face the barrier is rough, as the potential's slope in the semiconductor's middle is followed in a straight line to the face", "every interface is clean and at 0 K; the search lets the outer 3 to 4 Å of each crystal mix, which for a reactive metal can take up most or all of the contact, as that may be only 11 Å thick", "the search is short and can miss the lowest arrangement, and the barriers have no image lowering or band bending", "the k-mesh is shifted to leave out the zone's centre, so states at a band's very edge aren't sampled; a negative barrier means that the Fermi level lies in the band, and its size is rough", "VASP supplied the band edges' small steps from the k-mesh to the true extrema, and the spin–orbit shift", "the search could add or remove outer atoms, so the element that meets the contact needn't be the one that usually ends this face"], "caution": "Some of these results are doubtful; see the notes after them.", "electron_barrier_eV": 1.3, "hole_barrier_eV": 1.61, "hse06_band_gap_eV": 2.91, "interface_energy_J_per_m2": -0.08, "interface_energy_with_no_reservoir_J_per_m2": 0.48, "values_are": "means over the cells", "cells_without_a_result": 0, "barrier_standard_error_eV": 0.27, "barrier_standard_error_is": "from the 0.27 eV by which such a contact's cells usually scatter", "chemical_potentials_against_the_elements_eV": {"Si": -0.36, "C": -0.36, "Pt": -0.08, "Pb": -0.24}, "cells": [{"contact_face": "(111)", "contact_strains_percent": [6.3, 6.3], "area_angstrom2": 32.8, "formula": "C36Pb5Pt17Si42", "electron_barrier_eV": 1.3, "hole_barrier_eV": 1.61, "interface_energy_J_per_m2": -0.08, "rough_electron_barrier_at_the_opposite_face_eV": 0.28, "k_mesh": [6, 6, 1], "largest_force_eV_per_angstrom": 0.101, "relaxation_settled": true, "thickest_mixed_layer_angstrom": 2.9, "contact_atoms": 22, "contact_atoms_over_3.6_angstrom_from_the_semiconductors": 5, "structure_from_the_learned_potential": {"lattice_angstrom": [[6.153, 0.0, 0.0], [-3.077, 5.329, 0.0], [3.299, -1.91, 37.753]], "species": ["Si", "Pb", "Pt", "Pt", "Pt", "Pt", "Pt", "Pt", "Si", "Si", "Si", "Si", "C", "C", "C", "C", "Si", "Si", "Si", "Si", "C", "C", "C", "C", "Si", "Si", "Si", "Si", "C", "C", "C", "C", "Si", "Si", "Si", "Si", "C", "C", "C", "C", "Si", "Si", "Si", "Si", "C", "C", "C", "C", "Si", "Si", "Si", "Si", "C", "C", "C", "C", "Si", "Si", "Si", "Si", "C", "C", "C", "C", "Si", "Si", "Si", "Si", "C", "C", "C", "C", "Si", "Si", "Si", "Si", "C", "C", "C", "C", "Si", "Si", "Si", "Si", "Pb", "Pt", "Pt", "Si", "Pt", "Pt", "Pt", "Pb", "Pt", "Pt", "Pb", "Pt", "Pt", "Pt", "Pb", "Pt"], "cartesian_positions_angstrom": [[2.842, 1.922, -16.66], [6.138, 0.013, -15.994], [0.114, 5.065, -15.934], [-1.236, 2.697, -15.939], [2.887, 1.894, -14.146], [-1.471, 4.399, -13.669], [0.0, 1.745, -13.607], [1.558, 4.447, -13.609], [4.401, 1.005, -12.291], [3.124, 3.442, -12.269], [1.664, 0.902, -12.273], [0.028, 3.531, -12.193], [4.6, 0.895, -10.404], [3.079, 3.544, -10.392], [1.547, 0.888, -10.395], [0.004, 3.549, -10.364], [1.545, 4.449, -9.758], [-0.004, 1.763, -9.76], [-1.54, 4.44, -9.749], [3.077, 1.774, -9.732], [-0.002, 1.772, -7.881], [1.54, 4.442, -7.88], [-1.54, 4.44, -7.875], [3.074, 1.776, -7.865], [1.535, 2.664, -7.23], [-0.001, -0.001, -7.229], [-1.538, 2.663, -7.228], [3.077, -0.001, -7.228], [-0.001, -0.001, -5.346], [4.615, 2.664, -5.346], [3.076, -0.001, -5.346], [1.535, 2.665, -5.347], [1.538, 4.441, -4.713], [3.075, 1.777, -4.715], [-1.539, 4.441, -4.713], [-0.001, 1.776, -4.713], [1.538, 4.441, -2.831], [3.077, 1.776, -2.831], [-1.538, 4.441, -2.831], [0.0, 1.776, -2.831], [0.0, 3.553, -2.204], [1.538, 0.888, -2.204], [3.077, 3.553, -2.204], [4.615, 0.888, -2.204], [0.0, 3.553, -0.317], [1.538, 0.888, -0.317], [3.077, 3.553, -0.317], [4.615, 0.888, -0.317], [0.0, 0.0, 0.314], [4.615, 2.664, 0.314], [3.077, 0.0, 0.314], [1.538, 2.664, 0.314], [0.0, 0.0, 2.206], [4.615, 2.664, 2.206], [3.077, 0.0, 2.206], [1.538, 2.664, 2.206], [0.0, 3.553, 2.831], [1.538, 0.888, 2.831], [3.077, 3.553, 2.831], [4.615, 0.888, 2.831], [-0.0, 3.553, 4.72], [1.539, 0.89, 4.722], [3.076, 3.551, 4.722], [4.616, 0.888, 4.718], [1.538, 4.442, 5.345], [3.08, 1.774, 5.35], [-1.539, 4.442, 5.344], [-0.002, 1.776, 5.345], [-0.002, 1.778, 7.235], [1.537, 4.445, 7.234], [-1.544, 4.446, 7.236], [3.084, 1.774, 7.25], [1.533, 2.67, 7.847], [-0.004, 5.314, 7.868], [-1.526, 2.678, 7.869], [3.073, 5.333, 7.88], [1.539, 2.666, 9.731], [6.141, 0.009, 9.765], [-1.518, 2.689, 9.786], [-0.01, 5.302, 9.786], [3.08, 1.778, 10.225], [0.026, 1.784, 10.456], [1.547, 4.419, 10.456], [-1.572, 4.463, 10.48], [3.417, 1.59, 12.814], [0.189, 1.726, 12.782], [1.676, 4.309, 12.783], [-2.166, 4.807, 12.907], [1.882, 0.601, 14.873], [3.492, 3.407, 14.88], [4.842, 0.757, 15.119], [0.34, 3.355, 15.106], [1.952, 2.426, 17.203], [-1.289, 2.574, 17.273], [-2.817, 5.188, 17.229], [0.203, 5.161, 17.275], [-1.303, 4.304, 19.53], [1.72, 4.219, 19.494], [3.47, 1.557, 19.524], [0.291, 1.739, 19.495]]}, "structure_relaxed_in_r2scan": {"lattice_angstrom": [[6.153, 0.0, 0.0], [-3.077, 5.329, 0.0], [3.269, -1.885, 37.646]], "species": ["Si", "Pb", "Pt", "Pt", "Pt", "Pt", "Pt", "Pt", "Si", "Si", "Si", "Si", "C", "C", "C", "C", "Si", "Si", "Si", "Si", "C", "C", "C", "C", "Si", "Si", "Si", "Si", "C", "C", "C", "C", "Si", "Si", "Si", "Si", "C", "C", "C", "C", "Si", "Si", "Si", "Si", "C", "C", "C", "C", "Si", "Si", "Si", "Si", "C", "C", "C", "C", "Si", "Si", "Si", "Si", "C", "C", "C", "C", "Si", "Si", "Si", "Si", "C", "C", "C", "C", "Si", "Si", "Si", "Si", "C", "C", "C", "C", "Si", "Si", "Si", "Si", "Pb", "Pt", "Pt", "Si", "Pt", "Pt", "Pt", "Pb", "Pt", "Pt", "Pb", "Pt", "Pt", "Pt", "Pb", "Pt"], "cartesian_positions_angstrom": [[2.819, 1.926, -16.533], [6.127, 0.015, -15.99], [0.121, 5.06, -15.903], [-1.242, 2.692, -15.904], [2.974, 1.836, -13.928], [-1.53, 4.436, -13.675], [0.002, 1.77, -13.625], [1.544, 4.442, -13.627], [4.5, 0.954, -12.288], [3.097, 3.503, -12.264], [1.592, 0.895, -12.264], [-0.007, 3.557, -12.227], [4.605, 0.894, -10.396], [3.08, 3.544, -10.385], [1.547, 0.889, -10.385], [-0.001, 3.553, -10.371], [1.541, 4.446, -9.764], [-0.003, 1.771, -9.765], [-1.539, 4.441, -9.752], [3.079, 1.775, -9.74], [-0.001, 1.775, -7.878], [1.539, 4.442, -7.878], [-1.539, 4.441, -7.872], [3.076, 1.776, -7.865], [1.536, 2.665, -7.237], [-0.001, 0.0, -7.236], [-1.537, 2.664, -7.234], [3.077, -0.001, -7.234], [-0.0, -0.0, -5.347], [4.615, 2.664, -5.346], [3.077, -0.001, -5.346], [1.538, 2.665, -5.348], [1.538, 4.44, -4.714], [3.076, 1.776, -4.715], [-1.539, 4.441, -4.714], [-0.0, 1.776, -4.714], [1.538, 4.441, -2.831], [3.077, 1.776, -2.831], [-1.538, 4.441, -2.831], [0.0, 1.776, -2.831], [0.0, 3.553, -2.204], [1.538, 0.888, -2.204], [3.077, 3.553, -2.204], [4.615, 0.888, -2.204], [0.0, 3.553, -0.317], [1.538, 0.888, -0.317], [3.077, 3.553, -0.317], [4.615, 0.888, -0.317], [0.0, 0.0, 0.314], [4.615, 2.664, 0.314], [3.077, 0.0, 0.314], [1.538, 2.664, 0.314], [0.0, 0.0, 2.206], [4.615, 2.664, 2.206], [3.077, 0.0, 2.206], [1.538, 2.664, 2.206], [0.0, 3.553, 2.831], [1.538, 0.888, 2.831], [3.077, 3.553, 2.831], [4.615, 0.888, 2.831], [-0.003, 3.554, 4.714], [1.538, 0.89, 4.716], [3.075, 3.553, 4.716], [4.613, 0.889, 4.714], [1.536, 4.443, 5.346], [3.077, 1.776, 5.351], [-1.542, 4.443, 5.346], [-0.003, 1.778, 5.346], [-0.005, 1.78, 7.228], [1.533, 4.444, 7.228], [-1.548, 4.447, 7.228], [3.077, 1.776, 7.243], [1.527, 2.672, 7.859], [-0.009, 5.316, 7.868], [-1.531, 2.68, 7.868], [3.068, 5.335, 7.879], [1.522, 2.675, 9.746], [6.13, 0.014, 9.763], [-1.528, 2.69, 9.773], [-0.017, 5.308, 9.774], [3.068, 1.782, 10.23], [0.005, 1.785, 10.46], [1.534, 4.434, 10.46], [-1.578, 4.465, 10.454], [3.393, 1.596, 12.769], [0.109, 1.681, 12.8], [1.676, 4.396, 12.8], [-2.128, 4.782, 12.868], [1.951, 0.529, 14.794], [3.593, 3.378, 14.796], [4.806, 0.78, 15.212], [0.486, 3.274, 15.102], [2.049, 2.372, 17.209], [-1.252, 2.645, 17.251], [-2.818, 5.183, 17.188], [0.162, 5.094, 17.252], [-1.349, 4.333, 19.476], [1.74, 4.198, 19.463], [3.531, 1.517, 19.501], [0.314, 1.727, 19.464]]}}], "notes_on_the_results": {"notes": ["in its cell the two crystals have mixed, so the interface isn't abrupt: the barrier there is that of the mixed layer found, and not of the contact's own crystal and face, and the interface energy includes the heat of that reaction, as far as this thin cell and short search let it go", "the search could add or remove atoms at the chemical potentials given, as if from a reservoir, and the interface energy includes what that gained; had the two crystals been their only source, with pure elements left over, the same cells would give 0.48 J/m², or less if those elements reacted in turn"]}, "run_times": ["structure search with the learned potential PET-MAD (100 atoms): 491 s on 16 vCPUs (AMD EPYC).", "r²SCAN relaxation in our DFT code (100 atoms): 165 s on 16 vCPUs (AMD EPYC).", "r²SCAN single point in our DFT code (100 atoms): 250 s on 16 vCPUs (AMD EPYC)."]}